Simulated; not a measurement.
{"series": "Cl–F pairs in conductors", "what_changes": "the host", "about": "These values are gathered from the members' own records, and the series may have further members that aren't given here. A pair of members is compared in the methods that have both. The methods disagree on it if two put it in opposite orders, each by more than any stated margin, and it's otherwise too close to tell if one is within that margin. Signs are counted likewise. A percentage is null where the mean size is within the margin. Agreement between methods doesn't show that they're right.", "quantities": [{"quantity": "the greatest binding energy among the forms calculated, positive where the two attract, in eV", "methods_and_checks": ["Plane-wave PAW DFT in VASP 6.6.1, at 0 K and with no zero-point energy, in one periodic supercell of the ideal crystal. The learned potential PET-MAD proposed starts, and r²SCAN relaxed them. PBEsol and RPBE are single points on those structures, scaled to each one's own volume, and might themselves prefer others. All three share r²SCAN's corrections for a denser k-mesh and for elastic images. Against five measured pairs of substitutional metals in Cu and Ag, r²SCAN's mean error is 0.03 eV (29%), and it missed our mark on their differences, so close members may be out of order. It binds six measured pairs with interstitial guests in Nb and Ta 8 to 80% too weakly, which met our mark for two interstitials, and missed it for an interstitial with a substitutional guest. Compounds haven't been checked. In three tests in Al and Cu, a larger cell moved r²SCAN's values by 0.001 to 0.08 eV (2 to 60%)."], "members": [{"member": "Cu, with Cl (in place of Cu) and F (in place of Cu)", "note": "r²SCAN's are 2.67 Å apart. Its own record lists doubts.", "r²SCAN": 0.825, "PBEsol": 0.718, "RPBE": 0.679}, {"member": "Mo, with Cl (in place of Mo) and F (off-centre in a vacancy of Mo)", "note": "r²SCAN's are 2.41 Å apart. Its own record lists doubts.", "r²SCAN": 1.824, "PBEsol": 1.551, "RPBE": 1.593}, {"member": "Ru, with Cl (off-centre in a vacancy of Ru) and F (off-centre in a vacancy of Ru)", "note": "r²SCAN's are 2.56 Å apart. Its own record lists doubts.", "r²SCAN": 1.488, "PBEsol": 1.389, "RPBE": 1.344}], "agreement": {"margin": 0.02, "all methods": {"on_each_member's_sign": {"agree": 3, "disagree": 0}, "on_each_pair's_order": {"agree": 3, "disagree": 0}}, "PBEsol against r²SCAN": {"on_each_member's_sign": {"agree": 3, "disagree": 0}, "on_each_pair's_order": {"agree": 3, "disagree": 0}, "mean_difference": -0.16, "mean_absolute_difference_as_percent_of_the_mean_size": 11.6, "mean_absolute_difference_in_changes_between_members_as_percent_of_their_mean_size": 17.4}, "RPBE against r²SCAN": {"on_each_member's_sign": {"agree": 3, "disagree": 0}, "on_each_pair's_order": {"agree": 3, "disagree": 0}, "mean_difference": -0.174, "mean_absolute_difference_as_percent_of_the_mean_size": 12.6, "mean_absolute_difference_in_changes_between_members_as_percent_of_their_mean_size": 8.7}}}, {"quantity": "the binding energy of the closest form calculated (r²SCAN's lowest of any within 0.15 Å of the least distance), positive where the two attract, in eV", "methods_and_checks": ["Plane-wave PAW DFT in VASP 6.6.1, at 0 K and with no zero-point energy, in one periodic supercell of the ideal crystal. The learned potential PET-MAD proposed starts, and r²SCAN relaxed them. PBEsol and RPBE are single points on those structures, scaled to each one's own volume, and might themselves prefer others. All three share r²SCAN's corrections for a denser k-mesh and for elastic images. Against five measured pairs of substitutional metals in Cu and Ag, r²SCAN's mean error is 0.03 eV (29%), and it missed our mark on their differences, so close members may be out of order. It binds six measured pairs with interstitial guests in Nb and Ta 8 to 80% too weakly, which met our mark for two interstitials, and missed it for an interstitial with a substitutional guest. Compounds haven't been checked. In three tests in Al and Cu, a larger cell moved r²SCAN's values by 0.001 to 0.08 eV (2 to 60%)."], "members": [{"member": "Cu, with Cl (in place of Cu) and F (in place of Cu)", "note": "r²SCAN's are 2.67 Å apart. Its own record lists doubts.", "r²SCAN": 0.825, "PBEsol": 0.718, "RPBE": 0.679}, {"member": "Mo, with Cl (in place of Mo) and F (off-centre in a vacancy of Mo)", "note": "r²SCAN's are 2.41 Å apart. Its own record lists doubts.", "r²SCAN": 1.824, "PBEsol": 1.551, "RPBE": 1.593}, {"member": "Ru, with Cl (off-centre in a vacancy of Ru) and F (off-centre in a vacancy of Ru)", "note": "r²SCAN's are 2.56 Å apart. Its own record lists doubts.", "r²SCAN": 1.488, "PBEsol": 1.333, "RPBE": 1.282}], "agreement": {"margin": 0.02, "all methods": {"on_each_member's_sign": {"agree": 3, "disagree": 0}, "on_each_pair's_order": {"agree": 3, "disagree": 0}}, "PBEsol against r²SCAN": {"on_each_member's_sign": {"agree": 3, "disagree": 0}, "on_each_pair's_order": {"agree": 3, "disagree": 0}, "mean_difference": -0.178, "mean_absolute_difference_as_percent_of_the_mean_size": 12.9, "mean_absolute_difference_in_changes_between_members_as_percent_of_their_mean_size": 16.6}, "RPBE against r²SCAN": {"on_each_member's_sign": {"agree": 3, "disagree": 0}, "on_each_pair's_order": {"agree": 3, "disagree": 0}, "mean_difference": -0.194, "mean_absolute_difference_as_percent_of_the_mean_size": 14.1, "mean_absolute_difference_in_changes_between_members_as_percent_of_their_mean_size": 8.5}}}]}